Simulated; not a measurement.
{"formula": "CuCdAlS3", "space_group": "Cm", "property": "infrared spectrum", "method": {"name": "r²SCAN, from the harmonic vibrations at Γ and the Born charges", "program": "dft", "known_error": "In our tests of r²SCAN on 200 measured infrared and Raman lines of 41 crystals, half of the frequencies were within 1.6% and nine in ten within 7%, soft ones worst, but no intensity was compared with a measurement."}, "notes": ["By symmetry, the optical modes are 10A′ + 5A″, seen in both Raman and infrared spectra.", "Only a few kinds of bond are examined in naming a mode's motion, so it may also stretch others.", "The lines are at their harmonic, transverse frequencies. Stability away from Γ wasn't calculated. Intensities are areas, averaged over directions and for a mole of the formula as it's written. A relative one has the largest as 100. Brackets give the direction of the field that is absorbed. Only the main shares of the kinetic energy are given.", "The remaining notes are on the crystal's structure and ground state.", "r²SCAN puts Cu's and Ag's filled d levels too high, so such a compound's gap is typically 0.6 to 1.1 eV too narrow, and can close."], "caution": "Some of these results are doubtful; see the notes after them.", "values": {"infrared_active_lines": 15, "strongest_line_cm-1": 470, "its_intensity_km_per_mol": 437, "total_intensity_km_per_mol": 1878, "highest_polar_longitudinal_frequency_cm-1": 502, "lines": [{"frequency_cm-1": 60, "symmetry": "A″ (∥ b)", "relative_intensity": 1, "raman_active": true, "kinetic_energy": "Cd 41%, Cu 40%, S 18%"}, {"frequency_cm-1": 88, "symmetry": "A′ (⊥ b)", "relative_intensity": 0, "raman_active": true, "kinetic_energy": "Cu 58%, Cd 33%"}, {"frequency_cm-1": 99, "symmetry": "A′ (⊥ b)", "relative_intensity": 2, "raman_active": true, "kinetic_energy": "Cu 46%, Cd 36%"}, {"frequency_cm-1": 109, "symmetry": "A″ (∥ b)", "relative_intensity": 0, "raman_active": true, "kinetic_energy": "S 38%, Al 38%, Cu 16%"}, {"frequency_cm-1": 165, "symmetry": "A′ (⊥ b)", "relative_intensity": 13, "raman_active": true, "kinetic_energy": "S 35%, Cu 31%, Cd 19%"}, {"frequency_cm-1": 172, "symmetry": "A′ (⊥ b)", "relative_intensity": 14, "raman_active": true, "kinetic_energy": "S 41%, Cd 22%, Al 19%"}, {"frequency_cm-1": 252, "symmetry": "A″ (∥ b)", "relative_intensity": 48, "raman_active": true, "kinetic_energy": "S 83%"}, {"frequency_cm-1": 262, "symmetry": "A′ (⊥ b)", "relative_intensity": 0, "raman_active": true, "kinetic_energy": "S 97%"}, {"frequency_cm-1": 273, "symmetry": "A″ (∥ b)", "relative_intensity": 3, "raman_active": true, "kinetic_energy": "S 79%, Cu 19%", "motion": "stretches Cu–S"}, {"frequency_cm-1": 282, "symmetry": "A′ (⊥ b)", "relative_intensity": 27, "raman_active": true, "kinetic_energy": "S 84%"}, {"frequency_cm-1": 296, "symmetry": "A′ (⊥ b)", "relative_intensity": 35, "raman_active": true, "kinetic_energy": "S 84%"}, {"frequency_cm-1": 330, "symmetry": "A′ (⊥ b)", "relative_intensity": 5, "raman_active": true, "kinetic_energy": "S 93%"}, {"frequency_cm-1": 360, "symmetry": "A″ (∥ b)", "relative_intensity": 96, "raman_active": true, "kinetic_energy": "S 50%, Al 50%", "motion": "stretches Al–S"}, {"frequency_cm-1": 438, "symmetry": "A′ (⊥ b)", "relative_intensity": 86, "raman_active": true, "kinetic_energy": "Al 57%, S 43%", "motion": "stretches Al–S"}, {"frequency_cm-1": 470, "symmetry": "A′ (⊥ b)", "relative_intensity": 100, "raman_active": true, "kinetic_energy": "Al 60%, S 40%", "motion": "stretches Al–S"}]}, "structure": {"cell": {"a": 12.811, "b": 3.834, "c": 5.531, "beta": 115.36}, "sites": [["Cu", "2a", 0, 0, 0], ["Cd", "2a", 0.331, 0, 0.3161], ["Al", "2a", 0.6573, 0, 0.632], ["S", "2a", 0.1497, 0, 0.8632], ["S", "2a", 0.5083, 0, 0.2315], ["S", "2a", 0.8283, 0, 0.6111]], "relaxed_in": "r²SCAN", "starting_structure": "a calculated one, made by putting other elements into a structure from the Materials Project or the Crystallography Open Database and relaxing it with the learned potential PET-OMat"}, "ground_state": {"method": "r²SCAN", "program": "dft", "energy_above_hull_meV_per_atom": 28, "magnetic_order": "none"}, "notes_on_the_results": {"notes": ["The second strongest line, at 360 cm⁻¹, is 96% as strong as the strongest, so a small error could make them change places.", "The Born charges, as means over directions and each element's atoms, are 0.71 for Cu, 2.18 for Cd, 2.61 for Al and −1.84 for S. A line's dipole needn't follow from the mean Born charges, since their principal values run from −2.50 to −1.20 for S."]}, "run_times": {"this_property": ["r²SCAN DFPT Γ-point phonons, permittivity and Born charges with their ground state (6 atoms, 200 k-points, 1,372-point k-mesh for the density and further k-points of its own for the field's response): 58 s on 16 vCPUs (AMD EPYC)."]}}